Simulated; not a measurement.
{"material": "amorphous SiO₂/largely crystalline HfO₂ with an oxide layer of 50% B and 50% La", "family": "dipole layers between amorphous silica and largely crystalline hafnia", "design": {"dopant": "B", "codopant": "La", "share": 50}, "added_cations_1e14_per_cm2": {"B": 3.63, "La": 3.63}, "method": "Learned potentials made this structure. NEP89 quenched the two films, and PET-MAD relaxed them, and then, with every mass set to 25 u, melted the middle of the stack at 5000 K, held it at 3200 K for 4.5 ps, cooled it to 1400 K in 9 ps and then to 100 K, and relaxed it. r²SCAN at 500 eV (PAW, Γ point, dipole correction) then relaxed it for up to 12 steps, towards 0.12 eV/Å. Atoms tagged 0 stayed where the potentials put them, and those tagged 2 moved as one body. The undoped stacks' and crystalline oxides' values were calculated beforehand in the DFT code, with the same PAW files. A threshold shift is the vacuum step of a blank, which is the same stack with a layer of HfO₂, less this stack's.", "check_against_measurements": "This method missed its check: for six elements, differences between mean shifts were 0.32 V off, where 0.25 was allowed and predicting no change gives 0.44. That supports a large change's direction, and not its size. The other quantities are unchecked.", "limits": "There is no silicon channel, gate metal or fixed charge, and the layer was put at the interface by hand. The potentials have no explicit long-range electrostatics. PET-MAD's energies favour large dipoles more than r²SCAN's do, so it probably exaggerates differences between layers. The slab's free faces can set its gap. The melt's height is fixed by an assumed volume for each oxide, which the added thickness mostly repeats.", "note": "This is one small glass. Its step scatters from glass to glass by 0.6 to 1.2 V, depending on the layer, so only the mean of many is a prediction. A state's shares are as the DFT code divides it among the atoms, and another division would give other shares.", "zero_of_the_shifts": "The blank only adds HfO₂ to HfO₂, which should shift nothing, yet its vacuum step lies 0.26 ± 0.05 V from that of the stack with no layer, for an unknown cause. So the zero of these shifts is unsure by about that much, and those from the blank were mostly more negative than the measured ones.", "threshold_shift_of_all_cells_V": {"mean": -0.439, "standard_error": 0.071, "cells": 127, "mean_from_the_stack_with_no_layer": -0.179}, "r2SCAN": {"vacuum_step_hafnia_less_silica_eV": -0.318, "slab_gap_eV": 4.024, "highest_filled_state_shares": {"O": 0.94, "Si": 0.0, "Hf": 0.06, "B": 0.0, "La": 0.0}, "lowest_empty_state_shares": {"O": 0.49, "Si": 0.0, "Hf": 0.45, "B": 0.0, "La": 0.05}, "threshold_shift_V": -1.357, "largest_force_left_eV_per_angstrom": 0.101, "dopants": {"B": {"effective_coordination_number": 2.95, "oxygen_bond_angstrom": 1.368, "share_of_its_oxygens_on_Si": 0.42, "share_of_its_oxygens_on_Hf": 0.42}, "La": {"effective_coordination_number": 4.81, "oxygen_bond_angstrom": 2.402, "share_of_its_oxygens_on_Si": 0.22, "share_of_its_oxygens_on_Hf": 0.72}}, "Si_O_Si_bridges": 44, "oxygens_on_one_Si": 8, "O_O_bonds": 0}, "structure_from_the_learned_potentials": {"cell_angstrom": [10.5, 10.5, 29.0], "elements": "O O O Si O O O Si Si Si O O O O Si O O O O O O O O O O Si Si O O O Si Si O Si O O Si O O O Si Si Si O Si O O Si O O O O O O O O Si O Si O O Si Si O Si O Si Si O Si O O O Hf O O Hf O O Hf O O O Hf O O Hf Hf Hf O O Hf Hf O O O Hf Hf O O O O O O O Hf O Hf Hf Hf O O O O O O O Hf O O Hf O O Hf O Hf O O O Hf Hf O Hf O O O O O O O O Hf Hf O O B O B La O O O La O O O B O B La O La O O", "tags": "10011101101011011000001010011010111000100000101001110010001011000011011122122111111212222111221121222212211112121222111122112111111121211222212111111111111111111111", "positions_angstrom": [[5.771, 3.188, 9.953], [8.244, 7.063, 5.055], [1.873, 1.411, 6.874], [2.437, 5.697, 11.586], [1.897, 6.777, 12.631], [2.259, 6.234, 10.075], [1.326, 9.439, 7.143], [6.962, 6.651, 10.433], [9.627, 2.667, 9.442], [7.905, 9.722, 8.351], [5.342, 6.403, 14.052], [9.821, 8.393, 6.333], [8.286, 7.507, 10.679], [3.052, 3.789, 10.031], [4.308, 3.884, 6.264], [2.556, 1.505, 11.047], [6.581, 5.872, 11.799], [9.495, 9.501, 8.68], [7.973, 9.884, 5.14], [5.726, 4.216, 5.54], [7.394, 2.097, 5.408], [3.8, 10.243, 7.369], [1.657, 4.219, 11.923], [7.485, 3.846, 7.457], [7.215, 5.715, 9.159], [7.238, 3.66, 5.844], [0.405, 1.994, 6.624], [0.363, 2.58, 10.496], [3.608, 6.375, 15.7], [1.698, 5.361, 7.61], [5.372, 0.117, 12.64], [2.68, 9.256, 7.991], [5.725, 7.639, 10.041], [3.253, 0.056, 10.713], [8.234, 1.982, 9.965], [7.784, 0.582, 7.47], [1.443, 4.853, 6.08], [3.001, 4.612, 5.569], [3.998, 5.529, 11.889], [8.394, 4.509, 5.065], [8.338, 4.94, 8.315], [3.43, 1.327, 7.264], [1.965, 6.646, 8.549], [0.536, 7.417, 8.606], [5.883, 9.19, 10.452], [4.382, 4.26, 7.867], [9.361, 4.261, 9.35], [0.031, 8.687, 7.736], [7.431, 8.528, 7.312], [2.314, 9.775, 9.579], [4.662, 10.136, 9.993], [6.075, 9.254, 12.064], [0.649, 3.451, 5.987], [0.347, 5.81, 5.276], [7.119, 9.87, 9.698], [4.195, 2.248, 6.176], [9.213, 5.822, 5.592], [9.158, 5.789, 7.218], [5.33, 5.473, 12.747], [9.852, 1.128, 5.744], [4.624, 9.797, 18.168], [1.912, 2.96, 10.847], [8.248, 0.815, 5.916], [3.086, 7.684, 7.931], [8.273, 8.459, 5.897], [10.147, 2.132, 8.019], [0.555, 7.257, 13.428], [4.354, 3.333, 9.182], [3.798, 1.894, 8.736], [6.895, 2.376, 10.832], [3.763, 10.344, 12.291], [5.642, 0.425, 14.166], [9.213, 1.046, 21.669], [5.289, 9.882, 22.37], [1.545, 9.072, 16.951], [4.015, 2.74, 23.567], [5.488, 6.203, 22.057], [10.361, 9.73, 19.418], [7.74, 1.086, 19.274], [4.672, 4.358, 19.305], [6.972, 4.217, 18.905], [9.561, 7.949, 21.306], [2.839, 4.948, 18.897], [2.908, 7.765, 23.314], [2.078, 0.826, 16.156], [1.121, 4.416, 21.874], [5.382, 2.67, 22.027], [7.842, 1.003, 23.205], [0.451, 6.412, 21.857], [5.737, 1.511, 17.257], [0.715, 6.352, 19.917], [2.668, 4.837, 16.651], [2.668, 4.419, 23.177], [3.469, 9.72, 23.762], [8.918, 3.824, 21.352], [7.393, 6.749, 20.98], [0.05, 2.614, 22.134], [8.654, 3.021, 19.474], [6.088, 8.151, 22.859], [6.937, 5.99, 23.554], [3.875, 4.323, 21.531], [6.403, 4.388, 21.65], [9.271, 2.146, 17.624], [8.802, 9.524, 23.167], [1.214, 8.36, 22.404], [0.876, 7.904, 18.51], [1.386, 3.378, 17.66], [7.751, 6.22, 19.058], [0.926, 4.414, 19.273], [8.063, 7.624, 22.728], [5.601, 3.923, 13.193], [9.211, 2.673, 23.687], [9.231, 7.397, 18.051], [1.538, 2.749, 23.739], [1.639, 6.174, 23.618], [1.192, 0.757, 22.199], [6.463, 7.655, 18.376], [9.08, 0.144, 18.067], [6.072, 1.276, 11.674], [5.161, 6.184, 19.908], [10.3, 9.853, 21.606], [3.942, 7.793, 21.656], [5.682, 9.504, 20.386], [0.456, 2.429, 16.116], [6.226, 0.06, 23.945], [7.174, 7.938, 16.507], [1.038, 6.164, 17.262], [0.17, 2.679, 20.013], [5.057, 2.457, 19.882], [4.597, 8.135, 19.44], [5.75, 0.732, 19.151], [9.667, 4.121, 15.841], [7.975, 4.316, 23.052], [7.574, 5.858, 16.784], [6.506, 0.942, 21.64], [2.659, 8.088, 19.222], [7.753, 9.835, 16.857], [6.736, 2.755, 23.535], [9.367, 6.049, 23.064], [3.892, 0.944, 21.691], [4.093, 6.031, 23.576], [9.675, 6.088, 16.304], [2.768, 1.139, 23.338], [9.436, 4.771, 18.734], [10.4, 0.208, 16.463], [9.048, 7.962, 11.741], [1.862, 3.693, 15.244], [1.251, 10.299, 16.519], [9.329, 10.002, 14.227], [0.66, 8.742, 13.979], [8.995, 9.216, 12.183], [4.599, 4.21, 17.236], [9.978, 3.958, 13.462], [5.323, 8.079, 15.668], [10.228, 1.887, 14.256], [7.655, 3.502, 14.298], [6.925, 3.537, 13.194], [8.765, 7.721, 15.318], [4.686, 6.94, 15.15], [4.358, 0.014, 16.05], [0.238, 6.079, 14.515], [6.785, 3.531, 16.5], [7.596, 3.306, 11.991], [9.853, 6.984, 12.32]]}, "structure_after_r2SCAN": {"cell_angstrom": [10.5, 10.5, 29.0], "elements": "O O O Si O O O Si Si Si O O O O Si O O O O O O O O O O Si Si O O O Si Si O Si O O Si O O O Si Si Si O Si O O Si O O O O O O O O Si O Si O O Si Si O Si O Si Si O Si O O O Hf O O Hf O O Hf O O O Hf O O Hf Hf Hf O O Hf Hf O O O Hf Hf O O O O O O O Hf O Hf Hf Hf O O O O O O O Hf O O Hf O O Hf O Hf O O O Hf Hf O Hf O O O O O O O O Hf Hf O O B O B La O O O La O O O B O B La O La O O", "tags": "10011101101011011000001010011010111000100000101001110010001011000011011122122111111212222111221121222212211112121222111122112111111121211222212111111111111111111111", "positions_angstrom": [[5.72, 3.219, 10.011], [8.244, 7.063, 5.055], [1.873, 1.411, 6.874], [2.446, 5.637, 11.573], [1.932, 6.678, 12.666], [2.244, 6.235, 10.082], [1.326, 9.439, 7.143], [7.0, 6.688, 10.461], [9.596, 2.652, 9.446], [7.905, 9.722, 8.351], [5.216, 6.54, 13.958], [9.821, 8.393, 6.333], [8.313, 7.54, 10.776], [2.97, 3.781, 9.966], [4.308, 3.884, 6.264], [2.551, 1.492, 11.024], [6.564, 5.896, 11.794], [9.495, 9.501, 8.68], [7.973, 9.884, 5.14], [5.726, 4.216, 5.54], [7.394, 2.097, 5.408], [3.8, 10.243, 7.369], [1.652, 4.167, 11.919], [7.485, 3.846, 7.457], [7.27, 5.755, 9.181], [7.238, 3.66, 5.844], [0.405, 1.994, 6.624], [0.326, 2.535, 10.506], [3.782, 6.193, 15.847], [1.698, 5.361, 7.61], [5.343, 0.106, 12.674], [2.68, 9.256, 7.991], [5.77, 7.667, 10.023], [3.264, 0.048, 10.704], [8.185, 2.014, 9.988], [7.784, 0.582, 7.47], [1.443, 4.853, 6.08], [3.001, 4.612, 5.569], [4.014, 5.428, 11.819], [8.394, 4.509, 5.065], [8.338, 4.94, 8.315], [3.43, 1.327, 7.264], [1.965, 6.646, 8.549], [0.536, 7.417, 8.606], [5.897, 9.214, 10.457], [4.382, 4.26, 7.867], [9.372, 4.249, 9.327], [0.031, 8.687, 7.736], [7.431, 8.528, 7.312], [2.324, 9.76, 9.579], [4.674, 10.15, 9.977], [6.068, 9.272, 12.064], [0.649, 3.451, 5.987], [0.347, 5.81, 5.276], [7.138, 9.891, 9.706], [4.195, 2.248, 6.176], [9.213, 5.822, 5.592], [9.158, 5.789, 7.218], [5.314, 5.508, 12.742], [9.852, 1.128, 5.744], [4.83, 9.614, 18.364], [1.876, 2.929, 10.821], [8.248, 0.815, 5.916], [3.086, 7.684, 7.931], [8.273, 8.459, 5.897], [10.147, 2.132, 8.019], [0.605, 7.128, 13.505], [4.327, 3.34, 9.191], [3.798, 1.894, 8.736], [6.857, 2.404, 10.894], [3.746, 10.319, 12.272], [5.581, 0.367, 14.211], [9.41, 0.852, 21.86], [5.487, 9.689, 22.561], [1.78, 8.93, 17.135], [4.213, 2.546, 23.759], [5.686, 6.01, 22.248], [10.553, 9.534, 19.591], [7.944, 0.898, 19.476], [4.885, 4.17, 19.467], [7.186, 4.041, 19.094], [9.764, 7.754, 21.49], [3.044, 4.745, 19.042], [3.106, 7.572, 23.505], [2.264, 0.694, 16.351], [1.318, 4.222, 22.066], [5.58, 2.476, 22.218], [8.04, 0.81, 23.396], [0.648, 6.219, 22.048], [5.956, 1.334, 17.444], [0.952, 6.169, 20.101], [2.864, 4.658, 16.833], [2.866, 4.225, 23.368], [3.667, 9.527, 23.954], [9.114, 3.618, 21.547], [7.601, 6.549, 21.161], [0.248, 2.421, 22.325], [8.853, 2.834, 19.677], [6.285, 7.958, 23.05], [7.135, 5.797, 23.746], [4.072, 4.13, 21.723], [6.6, 4.195, 21.841], [9.42, 1.975, 17.797], [9.0, 9.331, 23.359], [1.412, 8.167, 22.596], [1.093, 7.723, 18.68], [1.545, 3.22, 17.842], [7.98, 6.04, 19.25], [1.137, 4.218, 19.499], [8.261, 7.431, 22.92], [5.651, 4.013, 13.301], [9.409, 2.48, 23.878], [9.444, 7.206, 18.225], [1.735, 2.555, 23.93], [1.836, 5.981, 23.809], [1.39, 0.564, 22.39], [6.654, 7.455, 18.571], [9.262, -0.044, 18.268], [6.025, 1.301, 11.725], [5.346, 5.986, 20.102], [10.497, 9.66, 21.797], [4.14, 7.6, 21.847], [5.894, 9.317, 20.576], [0.614, 2.273, 16.336], [6.424, -0.133, 24.136], [7.318, 7.75, 16.702], [1.24, 6.027, 17.372], [0.37, 2.472, 20.201], [5.255, 2.272, 20.062], [4.811, 7.945, 19.64], [5.948, 0.546, 19.344], [9.793, 3.961, 16.023], [8.172, 4.123, 23.244], [7.78, 5.696, 16.974], [6.703, 0.748, 21.832], [2.883, 7.869, 19.363], [7.944, 9.637, 17.061], [6.934, 2.562, 23.726], [9.565, 5.856, 23.256], [4.09, 0.75, 21.882], [4.291, 5.838, 23.767], [9.865, 5.948, 16.449], [2.965, 0.946, 23.529], [9.657, 4.581, 18.962], [10.603, 0.048, 16.693], [9.063, 7.948, 11.876], [1.971, 3.554, 15.414], [1.456, 10.154, 16.726], [9.474, 9.851, 14.463], [0.767, 8.582, 14.12], [8.986, 9.177, 12.386], [4.826, 4.045, 17.39], [10.102, 3.78, 13.667], [5.484, 7.911, 15.832], [10.307, 1.717, 14.495], [7.722, 3.556, 14.367], [6.967, 3.607, 13.272], [8.906, 7.564, 15.502], [4.767, 6.858, 15.231], [4.53, -0.124, 16.25], [0.301, 5.923, 14.572], [7.047, 3.358, 16.678], [7.585, 3.31, 12.054], [9.882, 6.957, 12.409]]}, "run_times": ["melt and quench of 2 cells with the learned potential PET-MAD, 64 runs (164 atoms): 2,577 to 6,967 s each on 4 vCPUs (AMD EPYC, Intel Xeon).", "r²SCAN relaxation, 128 runs (164 atoms): 108 to 1,309 s each on 16 vCPUs (AMD EPYC, Intel Xeon).", "HSE06 single point, 4 runs (164 atoms): 462 to 639 s each on 16 vCPUs (AMD EPYC)."]}